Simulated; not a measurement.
{"formula": "InAl3P4", "space_group": "P-43m", "property": "a dopant's or impurity's charge states, levels and formation energy", "of": {"defect": "interstitial Na"}, "series": ["Guests between the atoms in InAl3P4 (P-43m)", "Na between the atoms in different crystals"], "results": {"r²SCAN": {"method": {"name": "r²SCAN supercell at one k-point, searched from several starting structures in PBEsol, corrected for its size, and set against HSE06's band edges, with the energies of the states that are stable or nearly so from a larger supercell of 96 atoms", "program": "VASP 6.6.1 for the supercells and the alignment of the band edges, and our DFT code for the host's permittivities, gap in HSE06 and competing phases, with our own scripts for the search, the relaxations and the size correction", "known_error": "As it's run here, against 10 measured levels of interstitials (all in Si or Ge), this method was 0.08 eV off on average, or 7% of the gap (18% at worst), where guessing mid-gap is 27% off. Any that it didn't find in the gap (2) count as at its edge. That passed our mark. The tests of the method as it's run here weren't blind: the calculation, and our rules for which values count, were refined after results on those cases had been seen, though nothing was fitted to them. Formation energies were checked only for 8 interstitial 3d metals in Si, and were 0.43 eV (16%) from measured ones on average, and mostly too low.", "formation_energies": "They are VASP's, all raised by 0.04 eV, which is our DFT code's difference from it on single points at a charge of +1, each with its own elements. That is because VASP's PAW files here are lighter."}, "values": {"host_band_gap_in_HSE06_eV": 2.4, "stable_charges": [1, 0], "transition_levels": [{"charges": "+1/0", "rests_on": "a hydrogen-like model with r²SCAN's band mass", "above_valence_band_eV": 2.32, "below_conduction_band_eV": 0.08, "kind": "shallow donor"}], "formation_energy_with_fermi_level_at_valence_band_top_eV": {"+1": 0.19, "0": 2.52}, "formation_energy_with_fermi_level_in_mid_gap_eV": 1.39, "growth_for_these_energies": {"favours_the_defect": "most", "chemical_potentials_from_elements_at_0_K_eV": {"Na": -0.6}, "in_equilibrium_with": ["the phases into which the crystal would decompose, in its place", "solid Na₃In₇ (structure by analogy)", "solid InP from the Materials Project", "solid Na₃InP₂ from the Materials Project"]}}, "bader_charges": {"method": "Bader's partition of r²SCAN's density in our DFT code, on VASP's structures and spins, in units of e. They are usually much smaller than formal charges.", "by_the_cell's_charge": {"+1": {"guest": 0.78, "nearest_neighbours": [{"element": "In", "count": 2, "mean_charge": 0.91, "in_the_perfect_crystal": 0.95}, {"element": "Al", "count": 4, "mean_charge": 2.17, "in_the_perfect_crystal": 2.2}, {"element": "P", "count": 4, "mean_charge": -1.9, "in_the_perfect_crystal": -1.89}]}}}, "second_code": {"method": "Our DFT code repeated the stable states in r²SCAN as single points on VASP's structures and spins, with its own PAW files and its own energies of the elements. It then searched each for a lower electronic state, with the spin free and the atoms held. The structures, the band edges, any change in a larger supercell and any hydrogen-like estimate are taken from the first calculation, so those aren't checked.", "formation_energy_from_the_elements_in_mid_gap": {"VASP_eV": 0.75, "dft_eV": 0.8, "difference_as_percent": 5.7}, "search_by_charge": {"+1": "It found no state more than 0.05 eV lower."}}}, "HSE06": {"method": {"name": "HSE06 supercell at one k-point, with the atoms relaxed from where r²SCAN left them after a search in PBEsol, and corrected for its size, with r²SCAN's changes of energy in a larger supercell of 96 atoms", "program": "Our DFT code, after the semilocal runs in VASP 6.6.1, with our own scripts for the search, the relaxations and the size correction", "known_error": "As it's run here, against 9 measured levels of interstitials (all in Si or Ge), this method was 0.13 eV off on average, or 12% of the gap (28% at worst), where guessing mid-gap is 26% off. Any that it didn't find in the gap (2) count as at its edge. That missed our pass mark, since it lacked over a fifth of the levels. It gave no value for 1 more. The tests of the method as it's run here weren't blind: the calculation, and our rules for which values count, were refined after results on those cases had been seen, though nothing was fitted to them."}, "values": {"host_band_gap_eV": 2.4, "stable_charges": [1, 0], "transition_levels": [{"charges": "+1/0", "rests_on": "a hydrogen-like model with r²SCAN's band mass", "above_valence_band_eV": 2.32, "below_conduction_band_eV": 0.08, "kind": "shallow donor"}]}, "second_code": {"method": "For a random sample, VASP repeated this study in HSE06 with its own PAW files, from the same structures of r²SCAN's, which it relaxed. It shares the host's gap, the step from the supercell's k-point to the valence-band top, the permittivity and r²SCAN's changes in a larger supercell. It tried only the spins that r²SCAN had, and made no search for a lower state.", "formation_energy_from_the_elements_in_mid_gap": {"dft_eV": 0.93, "VASP_eV": 0.95, "difference_as_percent": 1.8}, "result": "Neither code has a settled deep level."}}, "DD-RSH-CAM": {"method": {"name": "DD-RSH-CAM supercell at one k-point, with the atoms relaxed from where r²SCAN left them after a search in PBEsol, and corrected for its size, with r²SCAN's changes of energy in a larger supercell of 96 atoms", "program": "Our DFT code, after the semilocal runs in VASP 6.6.1, with our own scripts for the search, the relaxations and the size correction", "known_error": "As it's run here, against 9 measured levels of interstitials (all in Si or Ge), this method was 0.23 eV off on average, or 20% of the gap (54% at worst), and mostly too high, where guessing mid-gap is 26% off. Any that it didn't find in the gap (2) count as at its edge. That missed our pass mark, since it lacked over a fifth of the levels. It gave no value for 1 more. The tests of the method as it's run here weren't blind: the calculation, and our rules for which values count, were refined after results on those cases had been seen, though nothing was fitted to them."}, "values": {"host_band_gap_eV": 2.55, "stable_charges": [1, 0], "transition_levels": [{"charges": "+1/0", "rests_on": "a hydrogen-like model with r²SCAN's band mass", "above_valence_band_eV": 2.47, "below_conduction_band_eV": 0.08, "kind": "shallow donor"}]}, "second_code": {"method": "For a random sample, VASP repeated this study in DD-RSH-CAM with its own PAW files, from the same structures of r²SCAN's, which it relaxed. It shares the host's gap, the step from the supercell's k-point to the valence-band top, the permittivity and r²SCAN's changes in a larger supercell. It tried only the spins that r²SCAN had, and made no search for a lower state.", "result": "Neither code has a settled deep level."}}}, "agreement": "The functionals r²SCAN, HSE06 and DD-RSH-CAM agree that this defect can turn positive (a donor level), and that it is stable at a charge of +1 and 0. A level counts here however deep it is, and needn't dope the crystal. The one level that can be compared is (+1/0): r²SCAN, HSE06 and DD-RSH-CAM make it shallow by the same hydrogen-like model, and differ by under 1% of the gap. These results aren't independent: the hybrids start from r²SCAN's structures and spins, or from each other's, and try no other charge, and r²SCAN takes HSE06's band edges.", "formation_energy_from_the_elements_in_mid_gap": {"about": "The guest comes from its element at 0 K, and any atom that it replaces returns to its own, so no compound limits their chemical potentials. The Fermi level is in the middle of HSE06's gap, and each method has its own lowest charge there. The elements have r²SCAN's structures and magnetic orders in each method, but for weak moments and moves worth under 0.05 eV, and any change that r²SCAN found in a larger supercell is added in each. Unless it's noted otherwise, the r²SCAN and rev-vdW-DF2 values are VASP's, shifted by our DFT code's difference from it on single points in r²SCAN. The HSE06 value comes from the same code and supercells as its levels, with no dispersion forces. The rev-vdW-DF2 value comes from single points in VASP on r²SCAN's structures and spins, at each charge within 0.5 eV of the lowest in r²SCAN. HSE06's and rev-vdW-DF2's formation energies haven't been checked against measurements.", "r²SCAN": {"program": "VASP, shifted towards our DFT code", "charge": 1, "energy_eV": 0.8}, "HSE06": {"program": "our DFT code", "charge": 1, "energy_eV": 0.93, "by_charge_with_fermi_level_at_valence_band_top_eV": {"+1": -0.27}}, "rev-vdW-DF2": {"program": "VASP, shifted towards our DFT code", "charge": 1, "energy_eV": 0.96}, "agreement": {"on_the_sign": "they agree", "spread_eV": 0.16, "spread_as_percent_of_the_mean_size": 18}}, "explaining_quantities": {"about": "These are for the first supercell, and the charges that came out stable, except those whose energy is only an estimate. Each functional relaxes from the last one's structure, and stops once it's predicted to gain under 8 meV more (16 in r²SCAN, after its first step), so distances may be a few hundredths of an Å off its own minimum, or still the last one's. One k-point can split bonds that should be equal, by as much as 6% for a soft centre in a narrow gap, and so a splitting of that size doesn't show a real distortion. A guest's move off its site may be false too. Orbitals are Kohn–Sham ones at the supercell's one k-point, which misses the band edges, and count from that functional's own valence-band top with no correction for the cell's charge, so they aren't transition levels. The nearest atoms needn't all be bonded.", "host_band_edges_on_r²SCAN's_structure_with_the_mean_potentials_aligned": {"r²SCAN": {"valence_band_top_eV": 0.0, "conduction_band_bottom_eV": 2.06}, "HSE06": {"valence_band_top_eV": -0.28, "conduction_band_bottom_eV": 2.12}}, "host_static_permittivity_in_r²SCAN_principal_values": [10.2, 10.2, 10.2], "r²SCAN": {"moments_and_shares": "within VASP's atomic spheres", "by_charge": {"+1": {"no_atom_moved_in_this_functional": true, "nearest_atoms_Å": {"P": [2.52, 2.52, 2.53, 2.53], "Al": [2.88, 2.88, 2.88, 2.89], "In": [2.91, 2.91]}, "largest_move_of_a_host_atom_Å": 0.12, "the_cell's_moment_μB": 0, "highest_filled_orbital": {"eV": -0.48, "percent_on_the_guest": 0}, "lowest_empty_orbital": {"eV": 2.33, "percent_on_the_guest": 0}}}}, "HSE06": {"moments_and_shares": "Hirshfeld's and Voronoi's, in our DFT code", "by_charge": {"+1": {"no_atom_moved_in_this_functional": true, "nearest_atoms_Å": {"P": [2.52, 2.52, 2.52, 2.52], "Al": [2.88, 2.88, 2.88, 2.89], "In": [2.91, 2.91]}, "largest_move_of_a_host_atom_Å": 0.12, "the_cell's_moment_μB": 0, "highest_filled_orbital": {"eV": -0.53, "percent_on_the_guest": 0}, "lowest_empty_orbital": {"eV": 2.71, "percent_on_the_guest": 2}}}}, "DD-RSH-CAM": {"moments_and_shares": "Hirshfeld's and Voronoi's, in our DFT code", "by_charge": {"+1": {"no_atom_moved_in_this_functional": true, "nearest_atoms_Å": {"P": [2.52, 2.52, 2.53, 2.53], "Al": [2.88, 2.88, 2.88, 2.89], "In": [2.91, 2.91]}, "largest_move_of_a_host_atom_Å": 0.12, "the_cell's_moment_μB": 0, "highest_filled_orbital": {"eV": -0.52, "percent_on_the_guest": 0}, "lowest_empty_orbital": {"eV": 2.86, "percent_on_the_guest": 2}}}}}, "structure": {"host": {"relaxed_in": "r²SCAN", "relaxed_by": "our DFT code", "cell": {"a": 5.579}, "sites": [["In", "1a", 0, 0, 0], ["Al", "3c", 0, 0.5, 0.5], ["P", "4e", 0.261, 0.261, 0.261]], "starting_structure": "an ordered model of a disordered alloy, made by putting other elements into a structure from the Materials Project or the Crystallography Open Database and relaxing it with the learned potential PET-OMat"}, "defect_in_r²SCAN": {"supercell_vectors_Å": [[-5.579, -5.579, 5.579], [-5.579, 5.579, 5.579], [-5.579, 0.0, -11.159]], "the_16_nearest_atoms_from_the_guest_by_charge_Å": {"+1": [["P", -1.38, -1.49, -1.49], ["P", 1.38, -1.49, 1.5], ["P", -1.38, 1.5, 1.49], ["P", 1.38, 1.5, -1.49], ["Al", 0.0, -2.88, 0.0], ["Al", 0.01, 0.01, 2.88], ["Al", -0.01, 0.01, -2.88], ["Al", 0.0, 2.89, 0.0], ["In", 2.91, 0.01, 0.01], ["In", -2.91, 0.01, -0.01], ["P", -1.33, -1.46, 4.14], ["P", 1.33, -1.46, -4.15], ["P", -1.34, -4.15, 1.47], ["P", 1.34, -4.15, -1.47], ["P", 1.35, 4.14, 1.47], ["P", -1.35, 1.48, -4.14]]}}}, "notes": {"on all the methods": ["Charges from +1 to −1 were calculated, in a supercell of 48 atoms whose images lie 9.7 Å apart. There, at one mean-value k-point, away from Γ, VASP relaxed 37 defect structures with PBEsol, and then, with r²SCAN, the best at each charge that the defect held. A relaxation stops, often at its first step in the second functional, once it is predicted to gain under 4 meV more in the first or 8 meV in the second (16 after its first step), and that gain is counted. One that runs out of steps may have up to 50 meV left. The size correction (after Kumagai and Oba) uses a static permittivity of 10.2. Of the structures in PBEsol, 24 began from random places, at a charge of +1. An earlier best structure at each such charge was also relaxed further in PBEsol, towards a tolerance of 0.2 meV. Where PBEsol left other forms near the best there, the lowest few were relaxed in r²SCAN too. That stage found no clearly lower state that is counted.", "At a charge of +1, it has 4 P at 2.52 Å, 4 Al at 2.88 Å and 2 In at 2.91 Å.", "Only its likeliest places and some random ones were calculated, so a lower one may have been missed.", "A guest that takes a host atom's site, and leaves that atom between the others, can count as this defect too, but the search often misses such forms. The values aren't compared with those of the two as separate defects, which may cost less.", "Only the nearest neighbours are listed, so longer bonds may be left out.", "Every value leaves out spin–orbit coupling, which in r²SCAN narrows the host's gap by 0.04 eV (2%).", "The host was relaxed with its symmetry kept. On a coarser k-mesh that both codes took, VASP's gap with the supercell's PAW files differs from our DFT code's in HSE06 by +0.001 eV (+0.1%), and in DD-RSH-CAM by +0.004 eV (+0.1%).", "DD-RSH-CAM's share of exact exchange comes from the electronic permittivity in r²SCAN, and wasn't made self-consistent. Fitted to the screening in the random-phase approximation on r²SCAN's bands, its inverse range is 1.23 Å⁻¹.", "The search can still miss a lower structure. In 91 settled defects of a random sample, twelve further random starting structures at each charge that they held lowered the least energy at some Fermi level by over 0.1 eV in 11, in r²SCAN's first supercell. The median of those falls was 0.4 eV (17% of the gap), and the largest 1.9 eV. Counting unstable charges too, 27 of 424 states fell by over 0.1 eV. This record's search had one more round than was tested there, and how often that still misses a structure wasn't measured.", "To scale any error here, 0.1 eV is 4.2% of this crystal's gap in HSE06. The tests and other runs of ours that the methods' notes cite mostly used earlier builds of the programs."], "on r²SCAN": ["Aligned by the mean electrostatic potential, HSE06's valence-band top lies 0.28 eV below r²SCAN's, and its conduction-band bottom 0.06 eV above r²SCAN's, whose gap is 2.06 eV with the supercell's settings. Unless it is said below, a deep level stays put while those edges move, so its depth changes by that edge's shift.", "With r²SCAN, VASP also relaxed the states that are stable or nearly so in a larger supercell, of 96 atoms whose images lie 13.7 Å apart, and corrected them likewise. That changed their energies by −0.02 eV at +1. The results include those changes, while the structures are the first cell's. Any other charge takes the change of the nearest one that was repeated. Counting from the valence-band top, the first cell alone gave (+1/0) shallow, about 0.078 eV from the conduction-band bottom by a hydrogen-like model.", "The level (+1/0) is shallow: no deeper state of its electron was found by a search that began in PBEsol, and a hydrogen-like model with a calculated band mass of 0.6 free-electron masses binds it by roughly 0.078 eV.", "These energies put the crystal 12 meV per atom above its competing phases of other formulas, which is within the functional's error, so it is taken as level with them, which narrows the chemical potentials' range or fixes them. From its element at 0 K, whatever else that would form, it costs 0.60 eV less.", "HSE06 often makes so wide a gap too narrow, by a few tenths of an eV or, in the widest, by over 2 eV, so levels may lie further from one edge or both than is given, and one just inside the true gap may be missed. The edges' error also passes into the formation energies of charged states, and of those with a shallow or localised carrier.", "The chemical potentials rest on energies at 0 K in r²SCAN, by our DFT code, of the elements, the host and any competing phases, each relaxed within its symmetry and searched for lower magnetic states in small cells. Those phases were picked from lists of known and predicted crystals by earlier calculations and learned potentials' estimates, so one may have been missed. Unmeasured cells that seem to be only the host with a little of the guest weren't counted.", "The potentials depend on a compound of which our lists have no measured structure. If it isn't really so stable, the defect would usually cost less."], "on HSE06": ["Our DFT code then relaxed the perfect cell and two of the defect's structures in HSE06, on the same lattice. The perfect cell's atoms moved by up to 0.01 Å, which gained 0.00 eV, and the defect's structures were given the same moves beforehand. The valence-band top and the gap of 2.40 eV are HSE06's by our DFT code for the crystal's own cell, whose atoms were relaxed likewise, but on a k-mesh and with its symmetry kept. That hardly changed the gap.", "At each structure's end our DFT code searched for a lower electronic state, with the net spin free. The atoms were held in that search, so it can miss a state that is lower only once they have moved. For the states that count it found none more than 0.03 eV lower.", "With r²SCAN, VASP also relaxed the states that are stable or nearly so in a larger supercell, of 96 atoms whose images lie 13.7 Å apart, and corrected them likewise. That changed their energies by −0.02 eV at +1. HSE06 wasn't run in that cell, and its energies at those charges are given the same changes. Any other charge takes the change of the nearest one that was repeated.", "As the Fermi level rises through the gap, the defect's charge goes from +1 to 0. (+1/0) is shallow: no deeper state of its electron was found, and a hydrogen-like model with a calculated band mass of 0.6 free-electron masses binds it by roughly 0.078 eV. No negative state was found to be stable in the gap.", "Counting from the valence-band top, the study from r²SCAN's energies, in the same gap, has (+1/0) shallow, about 0.078 eV from the conduction-band bottom by a hydrogen-like model.", "In HSE06 some of the charge is in a band at a charge of 0, so that state is left out.", "The defect's own relaxation in HSE06 gained 0.00 eV at +1.", "These further numbers aren't settled. A state at a charge of 0 isn't counted, since some of the charge is in a band. If it is counted, then by HSE06's own states, at +1 and 0, (+1/0) lies 0.02 eV inside the conduction band. The energy of so spread an electron depends on the cell. At its one k-point, the perfect crystal's lowest empty level lies 0.42 eV above the conduction-band bottom, and the electron gains up to 0.13 eV by exchange with itself.", "A shallow level's depth isn't the hybrid's own, since the model takes the mass and permittivity that the study in r²SCAN used. HSE06 often makes so wide a gap too narrow, by a few tenths of an eV or, in the widest, by over 2 eV, so levels may lie further from one edge or both than is given, and one just inside the true gap may be missed."], "on DD-RSH-CAM": ["Our DFT code then relaxed the perfect cell and two of the defect's structures in DD-RSH-CAM, on the same lattice. The perfect cell's atoms hardly moved. The valence-band top and the gap of 2.55 eV are DD-RSH-CAM's by our DFT code for the crystal's own cell, whose atoms were relaxed likewise, but on a k-mesh and with its symmetry kept. That hardly changed the gap. DD-RSH-CAM's share of exact exchange falls from 100% at short range to 13% at long range, which is the inverse of the crystal's electronic permittivity, and is half way between at 0.4 Å.", "At each structure's end our DFT code searched for a lower electronic state, with the net spin free. The atoms were held in that search, so it can miss a state that is lower only once they have moved. For the states that count it found none more than 0.03 eV lower.", "With r²SCAN, VASP also relaxed the states that are stable or nearly so in a larger supercell, of 96 atoms whose images lie 13.7 Å apart, and corrected them likewise. That changed their energies by −0.02 eV at +1. DD-RSH-CAM wasn't run in that cell, and its energies at those charges are given the same changes. Any other charge takes the change of the nearest one that was repeated.", "As the Fermi level rises through the gap, the defect's charge goes from +1 to 0. (+1/0) is shallow: no deeper state of its electron was found, and a hydrogen-like model with a calculated band mass of 0.6 free-electron masses binds it by roughly 0.078 eV. No negative state was found to be stable in the gap.", "Counting from the valence-band top, the study from r²SCAN's energies, in HSE06's gap of 2.4 eV, has (+1/0) shallow, about 0.078 eV from the conduction-band bottom by a hydrogen-like model.", "In DD-RSH-CAM some of the charge is in a band at a charge of 0, so that state is left out.", "The defect's own relaxation in DD-RSH-CAM gained 0.00 eV at +1.", "These further numbers aren't settled. A state at a charge of 0 isn't counted, since some of the charge is in a band. If it is counted, then by DD-RSH-CAM's own states, at +1 and 0, (+1/0) lies 0.08 eV below the conduction-band bottom. The energy of so spread an electron depends on the cell. At its one k-point, the perfect crystal's lowest empty level lies 0.43 eV above the conduction-band bottom, and the electron gains up to 0.23 eV by exchange with itself.", "A shallow level's depth isn't the hybrid's own, since the model takes the mass and permittivity that the study in r²SCAN used."]}, "run_times": ["HSE06 single point, with a search for lower states, in our DFT code (48 atoms): 54 s on 8 vCPUs (AMD EPYC).", "HSE06 relaxation, with a search for lower states, in our DFT code, 3 runs (48 to 49 atoms): 34 to 124 s each on 8 vCPUs (AMD EPYC).", "HSE06 band edges of the host in our DFT code, 2 runs (8 atoms): 5 to 9 s each on 16 vCPUs (AMD EPYC).", "HSE06 relaxation of the host's own cell in our DFT code (8 atoms): 13 s on 8 vCPUs (AMD EPYC).", "DD-RSH-CAM single point, with a search for lower states, in our DFT code (48 atoms): 67 s on 8 vCPUs (AMD EPYC).", "DD-RSH-CAM relaxation, with a search for lower states, in our DFT code, 3 runs (48 to 49 atoms): 33 to 176 s each on 8 vCPUs (AMD EPYC).", "DD-RSH-CAM band edges of the host in our DFT code, 2 runs (8 atoms): 6 to 10 s each on 16 vCPUs (AMD EPYC).", "DD-RSH-CAM relaxation of the host's own cell in our DFT code (8 atoms): 36 s on 8 vCPUs (Intel Xeon).", "HSE06 single point of a reference in our DFT code (1 atoms): 14 s on 8 vCPUs (AMD EPYC).", "r²SCAN single point, with a search for lower states, in our DFT code, 2 runs (48 to 49 atoms): 20 to 22 s each on 8 vCPUs (AMD EPYC).", "r²SCAN single point of a reference in our DFT code (1 atoms): 6 s on 8 vCPUs (AMD EPYC)."]}